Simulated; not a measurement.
{"formula": "Ni2CuGe4", "space_group": "R-3m", "property": "plasma frequency and Fermi velocity", "method": {"name": "r²SCAN", "program": "The DFT code and BoltzTraP2 26.3.1", "known_error": "In our tests on 28 metals, its plasma frequencies missed the measured ones by 13% in the median and were mostly too high, most of all in the magnets Fe and FeSn, at 1.7 and 2.6 times the measured."}, "notes": ["BoltzTraP2 interpolated the bands from 264 irreducible k-points. The sums over the Fermi surface are at 300 K, without spin–orbit coupling. The plasma frequency is Drude's, unscreened. All electrons are taken to have one mean free path λ, which isn't calculated. Correlations that make electrons heavier are left out."], "values": {"plasma_frequency_eV": 6.01, "rms_fermi_velocity_1e5_m_per_s": 7.59, "resistivity_times_mean_free_path_1e-16_ohm_m2": 11.1, "lowest_plasma_frequency_eV": 4.37, "highest_plasma_frequency_eV": 6.69, "resistivity_times_mean_free_path_along_best_axis_1e-16_ohm_m2": 8.97, "resistivity_times_mean_free_path_along_worst_axis_1e-16_ohm_m2": 21.6}, "structure": {"cell": {"a": 3.829, "c": 24.426}, "sites": [["Ni", "6c", 0, 0, 0.0989], ["Cu", "3a", 0, 0, 0], ["Ge", "6c", 0, 0, 0.1993], ["Ge", "6c", 0, 0, 0.3874]], "relaxed_in": "r²SCAN", "starting_structure": "a calculated one from the Alexandria database"}, "ground_state": {"method": "r²SCAN", "program": "dft", "energy_above_hull_meV_per_atom": 59, "magnetic_order": "none"}, "notes_on_the_results": {"notes": ["The plasma frequency is 6.69 eV in the ab plane and 4.37 along c, with a root mean square of 6.01. On their own k-mesh, these sums have 0.35 states per eV and atom at the Fermi level.", "The resistivity times λ is 8.97 × 10⁻¹⁶ Ω m² in the ab plane and 21.6 along c, with a harmonic mean of 11.1."]}, "run_times": {"this_property": ["r²SCAN single point with band energies, 2 runs (7 atoms, 400 k-points): 13 s (bands at 80 k-points) and 22 s (bands at 264 k-points) on 4 vCPUs (AMD EPYC).", "r²SCAN single point with band energies (7 atoms, 400 k-points, bands at 320 k-points): 10 s on 16 vCPUs (AMD EPYC).", "BoltzTraP2, band interpolation and Boltzmann transport, 2 runs (7 atoms, 6 bands): 12 s (80 irreducible k-points) and 12 s (264 irreducible k-points) on 4 vCPUs (AMD EPYC).", "Together these used 6.6 vCPU-minutes."]}}